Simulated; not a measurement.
{"material": "amorphous Hf₅₃Sc₄₇ oxide", "family": "amorphous high-κ oxides", "design": {"base": "Hf", "second": "Sc", "second_percent": 47, "third": null, "third_percent": 0, "fourth": null, "fourth_percent": 0, "nitrogen": 0}, "nominal_atomic_percent": {"Hf": 19.17, "O": 63.83, "Sc": 17.0}, "method": "One cell of this glass, which learned potentials quenched from the melt and DFT then relaxed. One cell's values scatter about the glass's. Springs kept the hot anions from pairing. So fast a quench leaves more disorder than a real glass has, and the composition may really crystallise or unmix. VASP then calculated the cells in r²SCAN+rVV10 at one k-point, without spin. A cell counts as relaxed if no force is over 0.15 eV/Å. A learned potential proposes how the ions follow a strain or a field, and directions in which it slides are pinned. That can leave one cell's modulus a fifth too high. The moduli are Voigt's averages, an upper bound. Neighbours are counted within 1.32 times the cation's usual distance to its three nearest anions, and their means are over the cations. The mean bond length averages each kind of bond's median. The formation energy is from the elements' crystals and molecules, whose runs had their own cutoff and k-meshes, with no correction. The electrons' responses are plain r²SCAN's. The spectrum is of independent electrons on a finer mesh, with the empty bands raised by HSE06's shift. Tauc's line is fitted where α is 30,000 to 200,000 per cm, and no gap is given where it ends well below the cells' lowest transitions. The index is at 633 nm, from ε∞ in a finite field, with that spectrum's dispersion.", "check_against_measurements": {"summary": "Against measurements on dense films and bulk glasses of oxides and oxynitrides, this method's mean error, and its root-mean-square error in a change, were: density 1% low and 5% (45 cases); Young's modulus 18% low and 21% (29 cases); index 1% high and 3% (34 cases); dielectric constant κ 3% low and 37% (76 cases); Tauc gap 13% low and 23% (31 cases, and 1 with no value). Over amorphous materials of all sorts, they were 1% high and 2% for 50 bond lengths, and 1% high and 13% for 53 coordination numbers. No formation energy or thermal conductivity was compared.", "properties": {"density": {"bar": "met", "least_change_taken_as_resolved": "12%"}, "Young's modulus": {"bar": "missed, with an error in a change of 21% (23% among films), against a bar of 11% and 64% for predicting no change", "least_change_taken_as_resolved": "26%"}, "refractive index": {"bar": "missed, with an error in a change of 4.1% among films, against a bar of 3.5% and 19% for predicting no change", "least_change_taken_as_resolved": "7%"}, "dielectric constant κ": {"bar": "missed, with an error in a change of 37% (45% among films), against a bar of 15% and 90% for predicting no change", "least_change_taken_as_resolved": "57%"}, "Tauc gap": {"bar": "missed, with an error in a change of 23%, against a bar of 9% and 39% for predicting no change", "least_change_taken_as_resolved": "26%"}, "mean bond length": {"bar": "missed, with an error in a change of 2.7% among films, against a bar of 2% and 22% for predicting no change", "least_change_taken_as_resolved": "4%"}, "mean coordination number": {"bar": "missed, with an error in a change of 13% (15% among films), against a bar of 10% and 69% for predicting no change", "least_change_taken_as_resolved": "17%"}}}, "atoms_in_the_cell": {"Hf": 19, "O": 62, "Sc": 16}, "density_g_per_cm3": 7.312, "youngs_modulus_gpa": 173.155, "mean_coordination": 6.257, "mean_bond_length_angstrom": 2.112, "formation_energy_ev_per_atom": -3.78, "bulk_modulus_gpa": 153.861, "shear_modulus_gpa": 65.967, "failures": [], "structure_from_the_learned_potential": {"cubic_cell_side_angstrom": 10.523, "positions_angstrom": {"Hf": [[3.947, 8.321, 7.671], [1.129, 1.518, 9.454], [3.593, 9.78, 0.326], [4.774, 5.743, 9.485], [9.575, 6.682, 2.044], [10.496, 4.554, 7.562], [1.855, 7.064, 5.496], [3.123, 0.904, 6.201], [1.18, 7.629, 10.092], [8.388, 1.645, 7.602], [1.306, 9.646, 3.084], [7.41, 4.059, 10.379], [8.491, 9.624, 3.286], [8.781, 6.924, 5.449], [6.219, 9.664, 5.702], [9.975, 1.835, 1.825], [7.031, 4.665, 7.349], [2.721, 6.587, 2.211], [0.372, 9.759, 7.057]], "O": [[10.241, 8.32, 3.163], [5.831, 5.48, 0.68], [5.045, 5.25, 7.531], [2.917, 0.08, 2.175], [8.419, 2.632, 0.795], [9.29, 2.669, 3.503], [4.954, 7.783, 9.417], [4.549, 6.048, 2.978], [8.795, 3.644, 8.566], [10.015, 0.668, 8.644], [7.039, 5.779, 9.079], [1.802, 0.581, 7.71], [1.58, 0.026, 4.997], [4.052, 2.647, 3.132], [2.635, 8.217, 3.776], [5.647, 0.445, 2.25], [9.993, 3.59, 5.909], [7.046, 5.648, 5.489], [5.488, 8.291, 4.372], [10.167, 0.316, 3.337], [2.934, 4.361, 1.681], [4.732, 8.491, 1.454], [9.17, 5.762, 3.862], [8.027, 8.672, 5.128], [1.271, 2.347, 3.066], [6.381, 3.214, 8.754], [9.668, 0.714, 6.219], [7.041, 0.292, 7.141], [6.113, 8.258, 7.163], [7.733, 0.605, 9.465], [6.591, 3.575, 3.345], [0.34, 5.904, 9.257], [7.593, 8.441, 9.924], [3.582, 4.063, 9.384], [4.474, 10.125, 7.218], [1.22, 3.338, 8.554], [1.985, 8.428, 1.319], [8.904, 5.993, 7.283], [0.408, 0.34, 0.568], [8.44, 0.112, 1.496], [5.238, 0.18, 9.999], [1.817, 5.778, 3.86], [4.052, 4.504, 5.194], [2.994, 1.291, 10.318], [5.735, 2.877, 0.631], [10.518, 7.865, 5.871], [4.085, 2.264, 7.372], [2.097, 8.647, 6.845], [7.435, 2.983, 6.226], [9.899, 7.997, 0.438], [2.918, 6.37, 10.376], [0.859, 6.041, 1.327], [3.779, 7.049, 6.125], [8.533, 5.685, 0.606], [10.27, 8.592, 8.633], [2.593, 8.954, 9.338], [2.146, 2.657, 5.628], [0.851, 2.857, 0.563], [1.634, 5.441, 6.719], [7.772, 7.915, 2.298], [7.269, 0.359, 4.297], [4.63, 0.375, 4.823]], "Sc": [[1.73, 4.603, 10.4], [6.796, 1.087, 0.731], [8.22, 3.91, 4.508], [2.686, 2.155, 1.716], [0.201, 1.876, 4.867], [3.302, 4.077, 6.993], [6.443, 9.629, 8.726], [4.663, 2.27, 9.289], [5.144, 6.249, 4.917], [9.28, 9.899, 10.181], [5.068, 4.222, 2.188], [8.847, 6.862, 9.333], [4.495, 9.498, 3.216], [5.822, 1.728, 3.777], [2.574, 3.859, 4.024], [6.437, 7.537, 0.89]]}}, "structure_relaxed_by_dft": {"cubic_cell_side_angstrom": 10.504, "positions_angstrom": {"Hf": [[3.941, 8.301, 7.649], [1.129, 1.508, 9.428], [3.581, 9.735, 0.318], [4.767, 5.736, 9.466], [9.564, 6.67, 2.041], [10.471, 4.551, 7.55], [1.849, 7.074, 5.469], [3.113, 0.883, 6.2], [1.171, 7.614, 10.06], [8.372, 1.644, 7.601], [1.294, 9.647, 3.05], [7.401, 4.046, 10.359], [8.479, 9.61, 3.283], [8.763, 6.91, 5.443], [6.22, 9.645, 5.691], [9.964, 1.837, 1.82], [7.006, 4.662, 7.331], [2.729, 6.587, 2.198], [0.364, 9.735, 7.032]], "O": [[10.228, 8.305, 3.154], [5.814, 5.471, 0.678], [5.026, 5.25, 7.512], [2.92, 0.08, 2.162], [8.411, 2.631, 0.8], [9.268, 2.658, 3.497], [4.954, 7.793, 9.419], [4.549, 6.039, 2.97], [8.772, 3.635, 8.556], [9.988, 0.667, 8.635], [7.021, 5.776, 9.063], [1.793, 0.574, 7.701], [1.571, 0.042, 4.968], [4.045, 2.635, 3.119], [2.627, 8.218, 3.758], [5.64, 0.432, 2.261], [9.961, 3.572, 5.903], [7.044, 5.644, 5.477], [5.464, 8.271, 4.377], [10.142, 0.321, 3.334], [2.929, 4.363, 1.681], [4.7, 8.446, 1.474], [9.171, 5.751, 3.86], [8.016, 8.658, 5.121], [1.273, 2.333, 3.055], [6.356, 3.22, 8.736], [9.65, 0.71, 6.207], [7.048, 0.276, 7.131], [6.102, 8.224, 7.148], [7.711, 0.62, 9.455], [6.571, 3.575, 3.35], [0.333, 5.881, 9.237], [7.582, 8.435, 9.92], [3.582, 4.048, 9.378], [4.488, 10.111, 7.229], [1.23, 3.331, 8.525], [1.983, 8.419, 1.294], [8.889, 5.99, 7.275], [0.425, 0.322, 0.584], [8.431, 0.109, 1.491], [5.235, 0.168, 10.005], [1.823, 5.779, 3.844], [4.047, 4.486, 5.185], [2.987, 1.269, 10.289], [5.729, 2.872, 0.628], [10.497, 7.87, 5.875], [4.073, 2.256, 7.36], [2.13, 8.694, 6.773], [7.411, 2.98, 6.219], [9.875, 7.98, 0.44], [2.914, 6.362, 10.324], [0.865, 6.04, 1.312], [3.754, 7.017, 6.117], [8.517, 5.672, 0.605], [10.261, 8.57, 8.62], [2.584, 8.923, 9.292], [2.139, 2.648, 5.626], [0.85, 2.85, 0.556], [1.608, 5.44, 6.688], [7.761, 7.893, 2.297], [7.257, 0.366, 4.29], [4.624, 0.37, 4.828]], "Sc": [[1.727, 4.592, 10.376], [6.778, 1.083, 0.743], [8.213, 3.907, 4.502], [2.689, 2.142, 1.706], [0.205, 1.868, 4.858], [3.275, 4.065, 6.986], [6.421, 9.612, 8.712], [4.655, 2.251, 9.272], [5.136, 6.233, 4.914], [9.257, 9.881, 10.173], [5.059, 4.213, 2.183], [8.819, 6.851, 9.319], [4.466, 9.478, 3.224], [5.806, 1.73, 3.793], [2.567, 3.852, 4.014], [6.417, 7.516, 0.898]]}}, "run_times": ["melt and quench on the learned potential PET-MAD-S 1.6 (with VASP's single points, to correct its pressure), 6 runs (97 to 102 atoms): 6,045 to 9,091 s each on 4 vCPUs (AMD EPYC, Intel Xeon).", "r²SCAN+rVV10 relaxation in VASP, 6 runs (97 to 102 atoms): 336 to 1,032 s each on 16 vCPUs (AMD EPYC, Intel Xeon).", "r²SCAN response to a field in VASP, 4 runs (97 to 102 atoms): 1,731 to 1,944 s each on 16 vCPUs (AMD EPYC).", "r²SCAN+rVV10 force constants in VASP, 4 runs (97 to 102 atoms): 698 to 945 s each on 16 vCPUs (AMD EPYC, Intel Xeon).", "r²SCAN+rVV10 elastic constants in VASP, 6 runs (97 to 102 atoms): 1,049 to 1,805 s each on 16 vCPUs (AMD EPYC, Intel Xeon).", "HSE06 levels in VASP, 4 runs (97 to 102 atoms): 169 to 380 s each on 16 vCPUs (AMD EPYC, Intel Xeon).", "r²SCAN optical spectrum in VASP, 4 runs (97 to 102 atoms): 543 to 1,012 s each on 16 vCPUs (AMD EPYC, Intel Xeon)."]}